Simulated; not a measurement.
{"formula": "Sc7Cl12", "space_group": "R3", "property": "band gap and magnetic moments under pressure", "method": {"name": "r²SCAN, from cells of slightly less and more volume with the shape and atoms relaxed, at 0 K", "program": "dft", "known_error": "In our tests of r²SCAN on nine mostly stiff crystals without moments, the gap's dE/d ln V was on average 1.0 eV from the measured one and its dE/dP 7 meV per GPa, though a soft crystal's error per GPa can be many times that, and those tests say nothing of a magnet's slopes."}, "notes": ["The remaining notes are on the crystal's structure and ground state.", "r²SCAN can choose the wrong magnetic order, or give one to a crystal that really has none."], "caution": "Some of these results are doubtful; see the notes after them.", "values": {"gap_slope_with_pressure_meV_per_GPa": 17.2, "gap_slope_with_log_volume_eV": -0.56, "least_direct_gap_slope_with_log_volume_eV": -0.66, "log_moment_slope_with_log_volume": 0.69, "hydrostatic_bulk_modulus_GPa": 32.6}, "structure": {"cell": {"a": 13.04, "c": 8.891}, "sites": [["Sc", "3a", 0, 0, 0], ["Sc", "9b", 0.0429, 0.8837, 0.3288], ["Sc", "9b", 0.1636, 0.0444, 0.6254], ["Cl", "9b", 0.0234, 0.439, 0.139], ["Cl", "9b", 0.0482, 0.875, 0.8163], ["Cl", "9b", 0.1032, 0.7466, 0.1521], ["Cl", "9b", 0.1861, 0.0519, 0.1449]], "relaxed_in": "r²SCAN", "starting_structure": "a calculated one from the Materials Project"}, "ground_state": {"method": "r²SCAN", "program": "dft", "energy_above_hull_meV_per_atom": 22, "band_gap_eV": 0.62, "magnetic_order": "antiferromagnetic"}, "notes_on_the_results": {"notes": ["With 2% less and more volume (steps of 0.02 in ln V), and the shape and atoms relaxed, in the same magnetic order, the pressure changes by +0.70 and −0.61 GPa, which is a bulk modulus of 32.6 GPa. Each 1% of volume changes a by 0.35% and c by 0.30%.", "The r²SCAN gap changes by +8 meV when squeezed and by −14 meV when stretched, so dE/d ln V is −0.56 eV and dE/dP is 17.2 meV per GPa. The two sides differ, so that slope is rough.", "The least direct gap changes by +10 meV when squeezed and by −17 meV when stretched, so its dE/d ln V is −0.66 eV and its dE/dP is 20.3 meV per GPa. The two sides differ, so that slope is rough.", "The integral of the spin density's size, which is 0.32 μB per atom, changes by −1.39% when squeezed and by +1.39% when stretched, so d ln m/d ln V is 0.69.", "A slope of under 1 eV in the volume is within the method's error, so even its sign is unsure.", "The remaining notes are on the crystal's structure and ground state.", "The crystal's relaxation began in space group R-3 with 19 atoms in the primitive cell, and didn't keep that symmetry.", "Without a U, the gap in r²SCAN of a compound with moments on an open d shell can be several times too narrow."]}, "run_times": {"this_property": ["r²SCAN relaxation in a fixed cell, 5 runs (38 atoms, 54 k-points, spin-polarised): from 29 s (1 step) to 1.8 min (5 steps) on 16 vCPUs (AMD EPYC), summing to 6.2 min.", "r²SCAN single point with band energies, 3 runs (38 atoms, 54 k-points, bands at 27 k-points, spin-polarised): 73 to 81 s each on 16 vCPUs (AMD EPYC), summing to 3.9 min.", "Together these used 2.7 vCPU-hours."]}}